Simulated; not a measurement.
{"formula": "La2Cu3Zn4Al", "space_group": "P-4m2", "property": "optical response and colour of a metal", "method": {"name": "r²SCAN", "program": "dft", "known_error": "In our tests on 21 metals, its reflectance near 633 nm missed the measured one by 4 percentage points in the median, but by 19 to 28 in copper, TiN and AuAl₂, and in an earlier test by 38 in VN."}, "notes": ["The spectrum is that of independent particles, without local fields or spin–orbit coupling. The free electrons' damping isn't calculated, but taken as 0.1 eV. The transitions between bands are smeared by 0.1 eV, and their lifetimes, which would smooth peaks and dips, are left out.", "A reflectance is a flat surface's at normal incidence, and the colour is that of its mirror reflection in daylight. They and ε are means over polarisations. The film is free-standing and has that mean ε, and the sunlight is AM1.5G. The sphere is far smaller than the wavelength, and a value for a range is a mean over photon energy. The dip is the lowest clear local minimum from 390 to 750 nm, and its place is only rough.", "r²SCAN puts the filled d bands of Cu too high, so any transitions from them begin too low, in a true metal by some tenths of an eV. r²SCAN misplaces the f levels of La, so the transitions from or to them are unreliable.", "The lowest plasmon is taken as the first energy at which ε₁ rises through zero with an ε₂ under 2, or under 5 if that zero is sharp. The strongest peak of energy loss can lie far higher. Over 8 eV ε₁ often grazes zero, so the plasmon can be many eV wide, and another zero could have counted. Its energy hasn't been tested against measurement."], "structure": {"cell": {"a": 4.183, "c": 10.632}, "sites": [["La", "2g", 0, 0.5, 0.2548], ["Cu", "1a", 0, 0, 0], ["Cu", "2g", 0, 0.5, 0.6292], ["Zn", "1c", 0.5, 0.5, 0.5], ["Zn", "1d", 0, 0, 0.5], ["Zn", "2g", 0, 0.5, 0.865], ["Al", "1b", 0.5, 0.5, 0]], "relaxed_in": "r²SCAN", "starting_structure": "a calculated one from the Alexandria database"}, "values": {"unscreened_plasma_energy_of_free_electrons_eV": 4.47, "least_unscreened_plasma_energy_over_polarisations_eV": 3.41, "polarisation_of_plasmon_and_onset": "across c", "lowest_plasmon_eV": 12.85, "interband_onset_eV": null, "reflectance_percent": {"450 nm": 58, "550 nm": 55, "633 nm": 58, "650 nm": 60}, "permittivity_at_633_nm": {"ε1": -6.1, "ε2": 12}, "dip_in_reflectance": {"wavelength_nm": 580, "reflectance_percent": 54}, "interband_ε2": {"0.5 eV": 126, "0.75 eV": 60, "1 eV": 34, "1.25 eV": 22, "1.5 eV": 16, "2 eV": 12, "3 eV": 7.4, "5 eV": 7.0}, "plasmonic_quality_−ε1/ε2_at_633_nm": 0.52, "colour_CIELAB": {"L*": 80, "a*": 0, "b*": -2, "C*": 2}, "sunlight_absorbed_by_an_opaque_piece_percent": 32, "daylight_through_a_10_nm_film_percent": 31, "width_of_hyperbolic_range_eV": 0.0, "absorption_of_a_small_sphere_in_water_um2_per_um3": {"400 to 700 nm": 24, "700 to 1350 nm": 4.6}, "mean_interband_ε2_from_800_to_2500_nm": 44}, "ground_state": {"method": "r²SCAN", "program": "dft", "energy_above_hull_meV_per_atom": 70, "magnetic_order": "none"}, "notes_on_the_results": {"notes": ["The free electrons' plasma energy is 4.47 eV (4.9 across c and 3.4 along c). The plasmon is given for light polarised across c, where the crystal conducts best. With the transitions between bands, the lowest plasmon lies at 12.85 eV, where that polarisation's ε₁ rises through zero and ε₂, with the free electrons' part, is 0.58.", "For light polarised across c, the ε₂ of the transitions between bands is already over 1 at 0.3 eV, the lowest energy that is looked at, so no onset is given. A clear window, in which it stays under 1 just above the plasmon, is looked for only where the plasmon lies under 5 eV.", "At 633 nm, depending on the polarisation, it reflects 60% across c and 53% along c, a contrast of 8 points by the unrounded values.", "The absorption of a small sphere of it in water has no strong, clear peak between 0.5 and 5 eV, but rises to 76 μm² per μm³ by 5 eV. The sphere's plasmon needs ε₁ near −3.5 and a small ε₂."]}, "run_times": {"this_property": ["r²SCAN single point with independent-particle optics (10 atoms, 324 k-points, 162-point k-mesh for the optics, 148 bands, k·p interpolation between the k-points): 1.7 min on 4 vCPUs (AMD EPYC)."]}}